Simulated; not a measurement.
{"formula": "CdZnSe2", "space_group": "R3m", "property": "surface energy and band edges", "of": {"face": "(0 1 -1 8)", "terminations": ["Se, with CdZnSe at 0.15 Å beneath it as cut", "CdZnSe, with Se at 0.15 Å beneath it as cut"]}, "method": {"name": "r²SCAN+rVV10 on a slab", "program": "dft"}, "notes": ["The cut breaks 4.1 Cd–Se (2.60 to 2.63 Å) and 4.1 Zn–Se (2.43 to 2.50 Å) bonds per nm², for the two new faces together.", "The slab's two sides differ, so its energy and stress are their means, and any pair of numbers is in the order of the terminations.", "The slab is bare and stoichiometric. A learned potential (PET-OMat) chose its cut.", "The remaining notes are on the crystal's structure and ground state.", "The gap in r²SCAN+rVV10 is typically 20 to 30% too narrow, by our tests."], "caution": "Some of these results are doubtful; see the notes after them.", "values": {"mean_surface_energy_J_per_m2": null, "ionisation_energy_eV": null, "electron_affinity_eV": null}, "structure": {"cell": {"a": 4.135, "c": 20.51}, "sites": [["Cd", "3a", 0, 0, 0], ["Zn", "3a", 0, 0, 0.4974], ["Se", "3a", 0, 0, 0.1282], ["Se", "3a", 0, 0, 0.6161]], "relaxed_in": "r²SCAN+rVV10", "starting_structure": "a calculated one from the Materials Project", "slab": {"atoms": 40, "thickness_A": 20.8, "surface_cell": {"a": 4.14, "b": 11.74, "gamma": 90.0}}}, "ground_state": {"method": "r²SCAN+rVV10", "program": "dft", "energy_above_hull_meV_per_atom": 27, "magnetic_order": "none"}, "notes_on_the_results": {"notes": ["As cut, the slab has an electric field inside, from a polar cut or from charge that passes between its sides, and it wasn't relaxed. Another termination of this face needn't have one. Such a field tilts a slab's levels, and makes its energy depend on its thickness. So its figures are unreliable, and none is given as a value.", "The remaining notes are on the crystal's structure and ground state.", "Another structure of this formula, one built by analogy in space group I-42d, lies 23 meV per atom below the crystal."], "on_the_method": {"known_error": "None applies, since it gives no value."}}, "run_times": {"this_property": ["The learned potential PET-OMat, first guess at the structure, which DFT may not use (4 atoms): 12 s on 4 vCPUs (AMD EPYC).", "The learned potential PET-OMat, screening and relaxations of candidate slabs, 5 runs (at most 128 atoms): from 40 s to 3.3 min (both of those: 1 face) on 16 vCPUs (AMD EPYC), summing to 8.5 min.", "r²SCAN+rVV10 relaxation in a fixed cell, 2 runs (9 k-points, cell with vacuum, 4 steps): 26 s (28 atoms) and 39 s (40 atoms) on 16 vCPUs (AMD EPYC).", "r²SCAN+rVV10 single point, 10 runs (cell with vacuum): from 15 s (28 atoms, 9 k-points) to 2.0 min (40 atoms, 56 k-points) on 16 vCPUs (AMD EPYC), summing to 9.0 min.", "r²SCAN+rVV10 single point, 8 runs: from 9 s (4 atoms, 108 k-points) to 1.9 min (4 atoms, 2,072 k-points) on 4 vCPUs (AMD EPYC), summing to 5.4 min.", "r²SCAN+rVV10 single point with band energies (40 atoms, 9 k-points, bands at 20 k-points, cell with vacuum): 63 s on 16 vCPUs (AMD EPYC).", "r²SCAN+rVV10 single point with band energies, 2 runs (4 atoms, bands at 1 k-point): 6 s (64 k-points) and 9 s (196 k-points) on 4 vCPUs (AMD EPYC).", "HSE06 single point (4 atoms, 196 k-points): 8 s on 16 vCPUs (AMD EPYC).", "HSE06 single point (28 atoms, 4 k-points, cell with vacuum): 48 s on 16 vCPUs (AMD EPYC).", "Together these used 5.9 vCPU-hours.", "These runs were for 6 cuts of its faces together."]}}